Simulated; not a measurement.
{"formula": "LaRu3B2", "space_group": "P6/mmm", "property": "Mössbauer parameters", "of": {"nucleus": "99Ru"}, "method": {"name": "r²SCAN", "program": "dft", "known_error": "In our tests its isomer shifts missed 11 measured ones by 0.06 mm/s on average, of a range of 1.9."}, "notes": ["The parameters are for atoms at rest. Velocities are for the γ ray of 89.4 keV. The coupling is eQVzz, for the excited level's tabulated quadrupole moment Q of +231 mb (Stone, IAEA, INDC(NDS)-0833, 2021).", "The isomer shift is against Ru metal, from the density at the nucleus by a straight line that is fitted to the measured shifts of 11 sites. Four of those are complex ions, which we calculated in salts of our own choice. We haven't compared this nucleus's calculated couplings with measured ones."], "values": {"sites": {"Ru": {"isomer_shift_mm_per_s": -0.2, "quadrupole_coupling_mm_per_s": 0.6, "Vzz_1e21_V_per_m2": 7.69, "asymmetry": 0.77, "Vzz_axis": "at right angles to c"}}}, "structure": {"cell": {"a": 5.582, "c": 3.018}, "sites": [["La", "1a", 0, 0, 0], ["Ru", "3g", 0.5, 0, 0.5], ["B", "2c", "1/3", "2/3", 0]], "relaxed_in": "r²SCAN", "starting_structure": "a measured one from the Crystallography Open Database"}, "ground_state": {"method": "r²SCAN", "program": "dft", "energy_above_hull_meV_per_atom": 50, "magnetic_order": "none"}, "notes_on_the_results": {"notes": ["By Löwdin's projections, Ru's d orbitals hold 7.24 electrons, and dxy + dx²−y² − (dxz + dyz)/2 − dz² is −0.38, with z along the axis of Vzz. These counts move charge from anions to cations, so they compare only between sites with like neighbours, and to about 0.03 electron. A positive imbalance makes Vzz more positive, but uneven p orbitals, which aren't counted, often outweigh it."]}, "run_times": {"this_property": ["r²SCAN single point with electric field gradients, 2 runs (6 atoms): 38 s (3,024 k-points) and 55 s (6,075 k-points) on 4 vCPUs (Intel Xeon).", "r²SCAN single point (6 atoms, 1,296 k-points): 5 s on 4 vCPUs (AMD EPYC).", "Together these used 6.5 vCPU-minutes."]}}